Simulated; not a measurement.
{"formula": "Ca2CrWO6", "space_group": "P-1", "property": "spontaneous polarisation and its reversal", "method": {"name": "the symmetry of the structure as r²SCAN+U (U = 1 eV on Cr and 3 eV on W) relaxed it, within 0.03 Å", "program": "dft", "known_error": "A shallow polar well can be lost in this method, as that of SbSI, a real ferroelectric, was in our tests."}, "notes": ["The values leave out spin–orbit coupling.", "The remaining notes are on the crystal's structure and ground state.", "The gap in r²SCAN+U may be too narrow, but a U on Mo or W can also open a gap in a crystal that is really a metal.", "The magnetic orders were compared without spin–orbit coupling, which is strong on W, and can change which is lowest.", "r²SCAN+U can choose the wrong magnetic order, or give one to a crystal that really has none."], "caution": "The crystal's structure or ground state is in some doubt; see the notes after the results.", "structure": {"cell": {"a": 5.406, "b": 5.42, "c": 5.432, "alpha": 119.19, "beta": 119.31, "gamma": 90.79}, "sites": [["Ca", "2i", 0.2609, 0.7632, 0.5059], ["Cr", "1a", 0, 0, 0], ["W", "1e", 0.5, 0.5, 0], ["O", "2i", 0.158, 0.6608, 0.9164], ["O", "2i", 0.297, 0.202, 0.4967], ["O", "2i", 0.3068, 0.2035, 0.0013]], "relaxed_in": "r²SCAN+U (U = 1 eV on Cr and 3 eV on W)", "starting_structure": "a calculated one from the Materials Project"}, "values": {"spontaneous_polarisation_μC_per_cm2": 0}, "ground_state": {"method": "r²SCAN+U", "program": "dft", "energy_above_hull_meV_per_atom": 42, "magnetic_order": "antiferromagnetic"}, "notes_on_the_results": {"notes": ["The polar starting structure relaxes into one that isn't polar, and so has nothing to reverse.", "The remaining notes are on the crystal's structure and ground state.", "The crystal's relaxation moved far from the starting structure.", "The crystal's relaxation began in space group P1 with 10 atoms in the primitive cell, and ended within 0.03 Å of the higher symmetry of space group P-1.", "Another structure of this formula, one from the Materials Project in space group P2_1/c, lies 18 meV per atom below the crystal.", "The lowest calculated mixture of competing phases rests on the fitted energy of W, with which that metal's compounds are usually off by 0.1 eV for each of its atoms, and seldom by over 0.3. Alloys and other metal-rich compounds of W are left out in r²SCAN+U, and one of them might lower the mixture."]}}